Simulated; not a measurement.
{"formula": "Cs2GaH3P4O14", "space_group": "P2_1/c", "property": "spin–orbit splittings at the band edges", "method": {"name": "r²SCAN with spin–orbit coupling", "program": "dft", "known_error": "In our tests on 11 semiconductors with no atom heavier than tellurium, r²SCAN's split-off energies were typically 5% under the measured ones (in Carrier and Wei, arXiv:cond-mat/0403409), while its gaps are usually too narrow, and its spin splittings have had only one test against measurement (Sakano et al., arXiv:1205.3005)."}, "notes": ["The bands, and so the gap, were made self-consistent with spin–orbit coupling, with no atom moved.", "The crystal has an inversion, which with time reversal keeps every level twofold, so no band's spins are split.", "The remaining notes are on the crystal's structure and ground state.", "The gap in r²SCAN is typically 20 to 30% too narrow, by our tests."], "values": {"r²SCAN_gap_without_the_coupling_eV": 5.93, "r²SCAN_gap_with_the_coupling_eV": 5.93, "valence_top_at": "Γ", "conduction_bottom_at": "Γ", "valence_spin_splitting_meV": 0, "valence_spin_splitting_coefficient_α_eV_Å": 0, "conduction_spin_splitting_meV": 0, "conduction_spin_splitting_coefficient_α_eV_Å": 0}, "structure": {"cell": {"a": 5.089, "b": 7.975, "c": 17, "beta": 100.11}, "sites": [["Cs", "4e", 0.0208, 0.0938, 0.6357], ["Ga", "2a", 0, 0, 0], ["H", "2d", 0.5, 0, 0.5], ["H", "4e", 0.3443, 0.6866, 0.232], ["P", "4e", 0.3363, 0.5672, 0.6746], ["P", "4e", 0.4683, 0.224, 0.958], ["O", "4e", 0.1254, 0.0212, 0.1159], ["O", "4e", 0.2085, 0.7275, 0.7064], ["O", "4e", 0.2, 0.2055, 0.9841], ["O", "4e", 0.3033, 0.6409, 0.4864], ["O", "4e", 0.4381, 0.1395, 0.8714], ["O", "4e", 0.4738, 0.5899, 0.0545], ["O", "4e", 0.4725, 0.0373, 0.2424]], "relaxed_in": "r²SCAN", "starting_structure": "a calculated one from the Materials Project"}, "ground_state": {"method": "r²SCAN", "program": "dft", "energy_above_hull_meV_per_atom": 0, "magnetic_order": "none"}, "notes_on_the_results": {"notes": ["Without the coupling, neither edge is a threefold level that lies clear of the other bands, so no split-off energy is given."]}, "run_times": {"this_property": ["r²SCAN+SOC single point with band energies (48 atoms, 16 k-points, with a search for the band edges over many further k-points): 35 s on 16 vCPUs (AMD EPYC)."]}}